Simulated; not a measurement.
{"material": "amorphous Nb₀.₇Hf₀.₃O₂.₃₅ on 4H-SiC", "family": "amorphous insulators on GaN and silicon carbide", "design": {"channel": "4H-SiC", "host": "Nb", "guest": "Hf", "share": 0.3, "nitrogen": 0}, "what": "one periodic stack of partly crystallised Nb₀.₇Hf₀.₃O₂.₃₅ and 4H-SiC(0001), with two interfaces", "formula": "Hf8Nb20C120H24O78Si120", "method": "Quenched from the melt with the learned potential PET-MAD, and partly relaxed in r²SCAN with the channel's inner planes held. The barriers use this stack's line-up, HSE06 edges for the channel, and dielectric-dependent PBE0 edges for the vibrating glass. The channel is two mirrored halves, whose backs are capped with hydrogen and face each other across a gap.", "check_against_measurements": {"summary": "Barriers for holes were compared with 18 photoemission values from three groups, mostly of simple oxides on GaN. A change of insulator within one group's values was 0.63 eV off, against 1.03 eV for predicting no change, but among the metal oxides alone it was hardly better than predicting no change. Barriers for electrons failed the same check (1.6 eV off, no better than no change), and oxynitrides, the interface's own dipole and the other properties are unchecked.", "properties": {"barrier for holes": {"bar": "missed, with an error in a change of 0.63 eV, where 0.5 was allowed and predicting no change gives 1.03", "least_change_taken_as_resolved": "0.65 eV"}}, "failed": {"barrier for electrons": "an error in a change of 1.63 eV, against a bar of 0.50 and 1.60 for predicting no change"}}, "known_limit": "Against 12 measured cases on GaN and SiC, ten of this method's conduction edges were within about 0.8 eV, as often high as low. MgO's was about 3 eV too low, and that of an oxide of Al and Ti 1.5 eV too high. So a change in the barrier for electrons between insulators was no better than predicting none.", "caveats": ["By our own rule, a cell is partly crystallised if its cations' strongest Bragg peak is over half a perfect crystal's. Glassy ones have 0.15 to 0.4 of it, and some lie between.", "The hybrid's gaps of these glasses can miss those of real films by about 2 eV either way. Silica's is 9.9 eV against a measured 8.9 (Afanas'ev and Stesmans, 2000), and MgO's barriers on GaN are 2.3 eV for holes and 0.1 for electrons, against a measured 1.2 and 2.8 (Supardan and colleagues, 2019)."], "quench_ps": 13.8, "partly_crystallised": true, "strongest_bragg_peak_of_the_cations": 0.539, "barriers_ev": {"electrons": -0.298, "holes": 2.699}, "r2scan_gap_at_one_k_point_ev": 1.807, "largest_force_left_ev_angstrom": 0.099, "structure_from_learned_potential": {"lattice_angstrom": [[9.228, 5.328, 0.0], [-9.228, 5.328, 0.0], [0.0, 0.0, 46.539]], "sites_fractional": [["Si", 0.001, 0.503, 0.5889], ["Si", 0.1644, 0.8322, 0.5889], ["Si", 0.9987, 0.0004, 0.5867], ["Si", 0.1642, 0.3323, 0.5895], ["Si", 0.3319, 0.6719, 0.5893], ["Si", 0.3327, 0.17, 0.5886], ["Si", 0.5039, 0.5062, 0.5907], ["Si", 0.6622, 0.8341, 0.5883], ["Si", 0.502, 0.0029, 0.5889], ["Si", 0.6646, 0.3354, 0.5889], ["Si", 0.8311, 0.6708, 0.5887], ["Si", 0.8315, 0.1714, 0.5896], ["C", 0.1659, 0.6679, 0.5748], ["C", 0.3331, 0.0018, 0.5764], ["C", 0.1661, 0.1684, 0.5746], ["C", 0.3328, 0.5022, 0.5775], ["C", 0.498, 0.8355, 0.5748], ["C", 0.4986, 0.337, 0.5759], ["C", 0.6658, 0.67, 0.5747], ["C", 0.8311, 0.0024, 0.5761], ["C", 0.666, 0.1692, 0.5749], ["C", 0.8333, 0.5031, 0.5762], ["C", 0.9994, 0.8342, 0.575], ["C", 0.9997, 0.3352, 0.5756], ["Si", 0.1666, 0.6667, 0.5347], ["Si", 0.3334, 0.0003, 0.5352], ["Si", 0.1668, 0.1673, 0.5344], ["Si", 0.3333, 0.5004, 0.5357], ["Si", 0.4995, 0.8335, 0.5346], ["Si", 0.4997, 0.3342, 0.5351], ["Si", 0.6662, 0.667, 0.5347], ["Si", 0.8325, 0.0004, 0.5349], ["Si", 0.6666, 0.167, 0.5348], ["Si", 0.8333, 0.5005, 0.5352], ["Si", 0.9999, 0.8331, 0.5345], ["Si", 0.9999, 0.3337, 0.535], ["C", 0.1667, 0.5, 0.5213], ["C", 0.3333, 0.8333, 0.5213], ["C", 0.1667, 1.0, 0.5213], ["C", 0.3333, 0.3333, 0.5213], ["C", 0.5, 0.6667, 0.5213], ["C", 0.5, 0.1667, 0.5213], ["C", 0.6667, 0.5, 0.5213], ["C", 0.8333, 0.8333, 0.5213], ["C", 0.6667, 1.0, 0.5213], ["C", 0.8333, 0.3333, 0.5213], ["C", 0.0, 0.6667, 0.5213], ["C", 0.0, 0.1667, 0.5213], ["Si", 0.1667, 0.5, 0.4806], ["Si", 0.3333, 0.8333, 0.4806], ["Si", 0.1667, 1.0, 0.4806], ["Si", 0.3333, 0.3333, 0.4806], ["Si", 0.5, 0.6667, 0.4806], ["Si", 0.5, 0.1667, 0.4806], ["Si", 0.6667, 0.5, 0.4806], ["Si", 0.8333, 0.8333, 0.4806], ["Si", 0.6667, 1.0, 0.4806], ["Si", 0.8333, 0.3333, 0.4806], ["Si", 0.0, 0.6667, 0.4806], ["Si", 0.0, 0.1667, 0.4806], ["C", 0.1667, 0.6667, 0.4671], ["C", 0.3333, 0.0, 0.4671], ["C", 0.1667, 0.1667, 0.4671], ["C", 0.3333, 0.5, 0.4671], ["C", 0.5, 0.8333, 0.4671], ["C", 0.5, 0.3333, 0.4671], ["C", 0.6667, 0.6667, 0.4671], ["C", 0.8333, 0.0, 0.4671], ["C", 0.6667, 0.1667, 0.4671], ["C", 0.8333, 0.5, 0.4671], ["C", 0.0, 0.8333, 0.4671], ["C", 0.0, 0.3333, 0.4671], ["Si", 0.1667, 0.6667, 0.4265], ["Si", 0.3333, 0.0, 0.4265], ["Si", 0.1667, 0.1667, 0.4265], ["Si", 0.3333, 0.5, 0.4265], ["Si", 0.5, 0.8333, 0.4265], ["Si", 0.5, 0.3333, 0.4265], ["Si", 0.6667, 0.6667, 0.4265], ["Si", 0.8333, 0.0, 0.4265], ["Si", 0.6667, 0.1667, 0.4265], ["Si", 0.8333, 0.5, 0.4265], ["Si", 0.0, 0.8333, 0.4265], ["Si", 0.0, 0.3333, 0.4265], ["C", 1.0, 0.5, 0.4131], ["C", 0.1667, 0.8333, 0.4131], ["C", 0.0, 0.0, 0.4131], ["C", 0.1667, 0.3333, 0.4131], ["C", 0.3333, 0.6667, 0.4131], ["C", 0.3333, 0.1667, 0.4131], ["C", 0.5, 0.5, 0.4131], ["C", 0.6667, 0.8333, 0.4131], ["C", 0.5, 1.0, 0.4131], ["C", 0.6667, 0.3333, 0.4131], ["C", 0.8333, 0.6667, 0.4131], ["C", 0.8333, 0.1667, 0.4131], ["Si", 1.0, 0.5, 0.3724], ["Si", 0.1667, 0.8333, 0.3724], ["Si", 0.0, 0.0, 0.3724], ["Si", 0.1667, 0.3333, 0.3724], ["Si", 0.3333, 0.6667, 0.3724], ["Si", 0.3333, 0.1667, 0.3724], ["Si", 0.5, 0.5, 0.3724], ["Si", 0.6667, 0.8333, 0.3724], ["Si", 0.5, 1.0, 0.3724], ["Si", 0.6667, 0.3333, 0.3724], ["Si", 0.8333, 0.6667, 0.3724], ["Si", 0.8333, 0.1667, 0.3724], ["C", 0.1667, 0.6667, 0.3589], ["C", 0.3333, 0.0, 0.3589], ["C", 0.1667, 0.1667, 0.3589], ["C", 0.3333, 0.5, 0.3589], ["C", 0.5, 0.8333, 0.3589], ["C", 0.5, 0.3333, 0.3589], ["C", 0.6667, 0.6667, 0.3589], ["C", 0.8333, 0.0, 0.3589], ["C", 0.6667, 0.1667, 0.3589], ["C", 0.8333, 0.5, 0.3589], ["C", 0.0, 0.8333, 0.3589], ["C", 0.0, 0.3333, 0.3589], ["H", 0.1667, 0.6667, 0.3359], ["H", 0.3333, 0.0, 0.3359], ["H", 0.1667, 0.1667, 0.3359], ["H", 0.3333, 0.5, 0.3359], ["H", 0.5, 0.8333, 0.3359], ["H", 0.5, 0.3333, 0.3359], ["H", 0.6667, 0.6667, 0.3359], ["H", 0.8333, 0.0, 0.3359], ["H", 0.6667, 0.1667, 0.3359], ["H", 0.8333, 0.5, 0.3359], ["H", 0.0, 0.8333, 0.3359], ["H", 0.0, 0.3333, 0.3359], ["Si", 0.0019, 0.5005, 0.9995], ["Si", 0.1648, 0.8317, 0.9998], ["Si", 0.9981, 0.0004, 0.9989], ["Si", 0.166, 0.3336, 0.9999], ["Si", 0.3322, 0.6653, 0.9999], ["Si", 0.3339, 0.1669, 0.0001], ["Si", 0.5031, 0.5027, 0.9996], ["Si", 0.6654, 0.834, 0.9994], ["Si", 0.5003, 0.0024, 0.0001], ["Si", 0.6674, 0.3346, 0.0], ["Si", 0.8347, 0.6671, 0.9996], ["Si", 0.8358, 0.1647, 0.9983], ["C", 0.1669, 0.6666, 0.0137], ["C", 0.3319, 0.9992, 0.0134], ["C", 0.1663, 0.1664, 0.0128], ["C", 0.3346, 0.4996, 0.0133], ["C", 0.4984, 0.8339, 0.0131], ["C", 0.5006, 0.3347, 0.0135], ["C", 0.6687, 0.6683, 0.0134], ["C", 0.8325, 0.9992, 0.0133], ["C", 0.6696, 0.1681, 0.0127], ["C", 0.8346, 0.5004, 0.0131], ["C", 0.9995, 0.8344, 0.013], ["C", 0.9993, 0.333, 0.0132], ["Si", 0.1668, 0.6667, 0.054], ["Si", 0.3329, 0.9996, 0.0539], ["Si", 0.1664, 0.1665, 0.0537], ["Si", 0.3336, 0.4998, 0.0539], ["Si", 0.4996, 0.8335, 0.0538], ["Si", 0.5001, 0.3338, 0.054], ["Si", 0.6673, 0.6671, 0.0538], ["Si", 0.8331, 0.9999, 0.0537], ["Si", 0.6677, 0.1671, 0.0536], ["Si", 0.8336, 0.5, 0.0538], ["Si", 0.9996, 0.8336, 0.0537], ["Si", 0.9995, 0.3331, 0.0537], ["C", 0.1667, 0.5, 0.0675], ["C", 0.3333, 0.8333, 0.0675], ["C", 0.1667, 1.0, 0.0675], ["C", 0.3333, 0.3333, 0.0675], ["C", 0.5, 0.6667, 0.0675], ["C", 0.5, 0.1667, 0.0675], ["C", 0.6667, 0.5, 0.0675], ["C", 0.8333, 0.8333, 0.0675], ["C", 0.6667, 1.0, 0.0675], ["C", 0.8333, 0.3333, 0.0675], ["C", 0.0, 0.6667, 0.0675], ["C", 0.0, 0.1667, 0.0675], ["Si", 0.1667, 0.5, 0.1082], ["Si", 0.3333, 0.8333, 0.1082], ["Si", 0.1667, 1.0, 0.1082], ["Si", 0.3333, 0.3333, 0.1082], ["Si", 0.5, 0.6667, 0.1082], ["Si", 0.5, 0.1667, 0.1082], ["Si", 0.6667, 0.5, 0.1082], ["Si", 0.8333, 0.8333, 0.1082], ["Si", 0.6667, 1.0, 0.1082], ["Si", 0.8333, 0.3333, 0.1082], ["Si", 0.0, 0.6667, 0.1082], ["Si", 0.0, 0.1667, 0.1082], ["C", 0.1667, 0.6667, 0.1218], ["C", 0.3333, 0.0, 0.1218], ["C", 0.1667, 0.1667, 0.1218], ["C", 0.3333, 0.5, 0.1218], ["C", 0.5, 0.8333, 0.1218], ["C", 0.5, 0.3333, 0.1218], ["C", 0.6667, 0.6667, 0.1218], ["C", 0.8333, 0.0, 0.1218], ["C", 0.6667, 0.1667, 0.1218], ["C", 0.8333, 0.5, 0.1218], ["C", 0.0, 0.8333, 0.1218], ["C", 0.0, 0.3333, 0.1218], ["Si", 0.1667, 0.6667, 0.1623], ["Si", 0.3333, 0.0, 0.1623], ["Si", 0.1667, 0.1667, 0.1623], ["Si", 0.3333, 0.5, 0.1623], ["Si", 0.5, 0.8333, 0.1623], ["Si", 0.5, 0.3333, 0.1623], ["Si", 0.6667, 0.6667, 0.1623], ["Si", 0.8333, 0.0, 0.1623], ["Si", 0.6667, 0.1667, 0.1623], ["Si", 0.8333, 0.5, 0.1623], ["Si", 0.0, 0.8333, 0.1623], ["Si", 0.0, 0.3333, 0.1623], ["C", 1.0, 0.5, 0.1757], ["C", 0.1667, 0.8333, 0.1757], ["C", 0.0, 0.0, 0.1757], ["C", 0.1667, 0.3333, 0.1757], ["C", 0.3333, 0.6667, 0.1757], ["C", 0.3333, 0.1667, 0.1757], ["C", 0.5, 0.5, 0.1757], ["C", 0.6667, 0.8333, 0.1757], ["C", 0.5, 1.0, 0.1757], ["C", 0.6667, 0.3333, 0.1757], ["C", 0.8333, 0.6667, 0.1757], ["C", 0.8333, 0.1667, 0.1757], ["Si", 1.0, 0.5, 0.2164], ["Si", 0.1667, 0.8333, 0.2164], ["Si", 0.0, 0.0, 0.2164], ["Si", 0.1667, 0.3333, 0.2164], ["Si", 0.3333, 0.6667, 0.2164], ["Si", 0.3333, 0.1667, 0.2164], ["Si", 0.5, 0.5, 0.2164], ["Si", 0.6667, 0.8333, 0.2164], ["Si", 0.5, 1.0, 0.2164], ["Si", 0.6667, 0.3333, 0.2164], ["Si", 0.8333, 0.6667, 0.2164], ["Si", 0.8333, 0.1667, 0.2164], ["C", 0.1667, 0.6667, 0.23], ["C", 0.3333, 0.0, 0.23], ["C", 0.1667, 0.1667, 0.23], ["C", 0.3333, 0.5, 0.23], ["C", 0.5, 0.8333, 0.23], ["C", 0.5, 0.3333, 0.23], ["C", 0.6667, 0.6667, 0.23], ["C", 0.8333, 0.0, 0.23], ["C", 0.6667, 0.1667, 0.23], ["C", 0.8333, 0.5, 0.23], ["C", 0.0, 0.8333, 0.23], ["C", 0.0, 0.3333, 0.23], ["H", 0.1667, 0.6667, 0.2529], ["H", 0.3333, 0.0, 0.2529], ["H", 0.1667, 0.1667, 0.2529], ["H", 0.3333, 0.5, 0.2529], ["H", 0.5, 0.8333, 0.2529], ["H", 0.5, 0.3333, 0.2529], ["H", 0.6667, 0.6667, 0.2529], ["H", 0.8333, 0.0, 0.2529], ["H", 0.6667, 0.1667, 0.2529], ["H", 0.8333, 0.5, 0.2529], ["H", 0.0, 0.8333, 0.2529], ["H", 0.0, 0.3333, 0.2529], ["O", 0.9915, 0.0062, 0.9638], ["O", 0.3842, 0.8281, 0.7418], ["Nb", 0.4343, 0.1256, 0.8268], ["O", 0.8942, 0.7979, 0.7213], ["O", 0.8449, 0.0598, 0.7272], ["O", 0.0107, 0.3044, 0.9167], ["O", 0.5027, 0.025, 0.9653], ["O", 0.1337, 0.6259, 0.9169], ["Nb", 0.4927, 0.165, 0.94], ["O", 0.7117, 0.5643, 0.6806], ["O", 0.3336, 0.6951, 0.6245], ["O", 0.9141, 0.1169, 0.8334], ["O", 0.7278, 0.4844, 0.7365], ["O", 0.594, 0.9903, 0.6768], ["O", 0.138, 0.1436, 0.9153], ["O", 0.5851, 0.8053, 0.7782], ["O", 0.4019, 0.232, 0.758], ["O", 0.8462, 0.9898, 0.9044], ["O", 0.5188, 0.6889, 0.6701], ["O", 0.0074, 0.4164, 0.8236], ["O", 0.3286, 0.6498, 0.9648], ["O", 0.527, 0.311, 0.8138], ["O", 0.6553, 0.3372, 0.9646], ["Nb", 0.5178, 0.9873, 0.8905], ["Hf", 0.4362, 0.0053, 0.7046], ["O", 0.2573, 0.9693, 0.729], ["O", 0.2867, 0.1524, 0.8535], ["O", 0.0496, 0.3279, 0.7704], ["O", 0.8404, 0.5436, 0.9172], ["O", 0.1423, 0.5208, 0.6711], ["Nb", 0.954, 0.138, 0.7613], ["O", 0.0374, 0.632, 0.7283], ["O", 0.4598, 0.0205, 0.7956], ["Hf", 0.5, 0.6897, 0.9367], ["O", 0.6711, 0.1995, 0.8357], ["O", 0.3152, 0.1684, 0.6242], ["O", 0.7646, 0.3391, 0.7852], ["O", 0.8305, 0.187, 0.6246], ["O", 0.0067, 0.0017, 0.6223], ["Hf", 0.6076, 0.3767, 0.772], ["O", 0.1532, 0.8133, 0.6237], ["O", 0.3205, 0.5153, 0.918], ["O", 0.0341, 0.0554, 0.7874], ["O", 0.656, 0.985, 0.8658], ["O", 0.6376, 0.6433, 0.9151], ["Nb", 0.2184, 0.0662, 0.7598], ["O", 0.1193, 0.8578, 0.7732], ["Nb", 0.1936, 0.4866, 0.8038], ["O", 0.8085, 0.8554, 0.6702], ["O", 0.3228, 0.8214, 0.6736], ["O", 0.3595, 0.6129, 0.8253], ["O", 0.6427, 0.8256, 0.6237], ["O", 0.6555, 0.3269, 0.6234], ["Hf", 0.9435, 0.9885, 0.6994], ["O", 0.8388, 0.6565, 0.9641], ["O", 0.6318, 0.1423, 0.9139], ["O", 0.0161, 0.5061, 0.6242], ["O", 0.5294, 0.5279, 0.6253], ["Nb", 0.8247, 0.2544, 0.813], ["O", 0.1553, 0.335, 0.9649], ["O", 0.9933, 0.6725, 0.6756], ["O", 0.7144, 0.7929, 0.839], ["O", 0.129, 0.0108, 0.6772], ["O", 0.7766, 0.0938, 0.7831], ["Nb", 0.1398, 0.6799, 0.6548], ["O", 0.1476, 0.8173, 0.9648], ["Nb", 0.8125, 0.9532, 0.8596], ["O", 0.1482, 0.3089, 0.6249], ["O", 0.5181, 0.0039, 0.6242], ["Nb", 0.1836, 0.7535, 0.7529], ["Hf", 0.6423, 0.1899, 0.6533], ["O", 0.3582, 0.0327, 0.9115], ["Nb", 0.5172, 0.6392, 0.7982], ["O", 0.4689, 0.8203, 0.9099], ["Hf", 0.9927, 0.334, 0.6538], ["Nb", 0.495, 0.8268, 0.6522], ["Nb", 0.1221, 0.1225, 0.8274], ["Nb", 0.1514, 0.4702, 0.9354], ["O", 0.1, 0.1105, 0.7355], ["O", 0.8232, 0.309, 0.6743], ["O", 0.5207, 0.5203, 0.9643], ["Nb", 0.9594, 0.1152, 0.9334], ["O", 0.6483, 0.826, 0.9648], ["O", 0.4059, 0.9939, 0.8585], ["O", 0.0292, 0.1795, 0.6727], ["O", 0.1956, 0.315, 0.8217], ["O", 0.0152, 0.5112, 0.9643], ["Hf", 0.5621, 0.9772, 0.7662], ["Nb", 0.684, 0.671, 0.6523], ["O", 0.6312, 0.5611, 0.7872], ["O", 0.8208, 0.6826, 0.6236], ["Nb", 0.8592, 0.6194, 0.711], ["O", 0.0211, 0.9832, 0.8594], ["O", 0.3549, 0.5122, 0.777], ["Nb", 0.0214, 0.6914, 0.9344], ["O", 0.0542, 0.8335, 0.9077], ["O", 0.5317, 0.3372, 0.918], ["O", 0.2554, 0.0808, 0.804], ["O", 0.8481, 0.1538, 0.9634], ["Hf", 0.1857, 0.03, 0.8914], ["O", 0.173, 0.6298, 0.7825], ["Nb", 0.6696, 0.5121, 0.9345], ["O", 0.4836, 0.1651, 0.679], ["O", 0.5821, 0.1061, 0.7348], ["O", 0.3503, 0.1682, 0.9651], ["Nb", 0.1494, 0.127, 0.647]]}, "structure_after_r2scan": {"lattice_angstrom": [[9.228, 5.328, 0.0], [-9.228, 5.328, 0.0], [0.0, 0.0, 46.539]], "sites_fractional": [["Si", 0.002, 0.502, 0.5889], ["Si", 0.1652, 0.8308, 0.5891], ["Si", 0.9999, 0.9992, 0.5869], ["Si", 0.1651, 0.3309, 0.5893], ["Si", 0.3327, 0.6704, 0.5891], ["Si", 0.3336, 0.1689, 0.5886], ["Si", 0.5053, 0.5051, 0.5908], ["Si", 0.664, 0.8331, 0.5882], ["Si", 0.503, 0.0015, 0.5888], ["Si", 0.6649, 0.3336, 0.5891], ["Si", 0.8324, 0.6695, 0.5887], ["Si", 0.8322, 0.1702, 0.5895], ["C", 0.1667, 0.6669, 0.5749], ["C", 0.3338, 0.0006, 0.5766], ["C", 0.1667, 0.1671, 0.5747], ["C", 0.3339, 0.5011, 0.5777], ["C", 0.4992, 0.8341, 0.5749], ["C", 0.4995, 0.336, 0.576], ["C", 0.667, 0.669, 0.5748], ["C", 0.8324, 0.0017, 0.5762], ["C", 0.6667, 0.1681, 0.575], ["C", 0.8338, 0.5016, 0.5764], ["C", 0.0004, 0.8333, 0.5751], ["C", 0.0005, 0.3343, 0.5757], ["Si", 0.1666, 0.6665, 0.5347], ["Si", 0.3335, 1.0, 0.5352], ["Si", 0.1669, 0.167, 0.5344], ["Si", 0.3335, 0.5001, 0.5357], ["Si", 0.4996, 0.8333, 0.5346], ["Si", 0.4998, 0.3341, 0.5352], ["Si", 0.6664, 0.6667, 0.5347], ["Si", 0.8328, 0.0003, 0.5349], ["Si", 0.6667, 0.1668, 0.5348], ["Si", 0.8334, 0.5002, 0.5352], ["Si", 0.0, 0.8329, 0.5346], ["Si", 0.0, 0.3335, 0.535], ["C", 0.1667, 0.5, 0.5213], ["C", 0.3333, 0.8333, 0.5213], ["C", 0.1667, 1.0, 0.5213], ["C", 0.3333, 0.3333, 0.5213], ["C", 0.5, 0.6667, 0.5213], ["C", 0.5, 0.1667, 0.5213], ["C", 0.6667, 0.5, 0.5213], ["C", 0.8333, 0.8333, 0.5213], ["C", 0.6667, 1.0, 0.5213], ["C", 0.8333, 0.3333, 0.5213], ["C", 0.0, 0.6667, 0.5213], ["C", 0.0, 0.1667, 0.5213], ["Si", 0.1667, 0.5, 0.4806], ["Si", 0.3333, 0.8333, 0.4806], ["Si", 0.1667, 1.0, 0.4806], ["Si", 0.3333, 0.3333, 0.4806], ["Si", 0.5, 0.6667, 0.4806], ["Si", 0.5, 0.1667, 0.4806], ["Si", 0.6667, 0.5, 0.4806], ["Si", 0.8333, 0.8333, 0.4806], ["Si", 0.6667, 1.0, 0.4806], ["Si", 0.8333, 0.3333, 0.4806], ["Si", 0.0, 0.6667, 0.4806], ["Si", 0.0, 0.1667, 0.4806], ["C", 0.1667, 0.6667, 0.4671], ["C", 0.3333, 0.0, 0.4671], ["C", 0.1667, 0.1667, 0.4671], ["C", 0.3333, 0.5, 0.4671], ["C", 0.5, 0.8333, 0.4671], ["C", 0.5, 0.3333, 0.4671], ["C", 0.6667, 0.6667, 0.4671], ["C", 0.8333, 0.0, 0.4671], ["C", 0.6667, 0.1667, 0.4671], ["C", 0.8333, 0.5, 0.4671], ["C", 0.0, 0.8333, 0.4671], ["C", 0.0, 0.3333, 0.4671], ["Si", 0.1667, 0.6667, 0.4265], ["Si", 0.3333, 0.0, 0.4265], ["Si", 0.1667, 0.1667, 0.4265], ["Si", 0.3333, 0.5, 0.4265], ["Si", 0.5, 0.8333, 0.4265], ["Si", 0.5, 0.3333, 0.4265], ["Si", 0.6667, 0.6667, 0.4265], ["Si", 0.8333, 0.0, 0.4265], ["Si", 0.6667, 0.1667, 0.4265], ["Si", 0.8333, 0.5, 0.4265], ["Si", 0.0, 0.8333, 0.4265], ["Si", 0.0, 0.3333, 0.4265], ["C", 1.0, 0.5, 0.4131], ["C", 0.1667, 0.8333, 0.4131], ["C", 0.0, 0.0, 0.4131], ["C", 0.1667, 0.3333, 0.4131], ["C", 0.3333, 0.6667, 0.4131], ["C", 0.3333, 0.1667, 0.4131], ["C", 0.5, 0.5, 0.4131], ["C", 0.6667, 0.8333, 0.4131], ["C", 0.5, 1.0, 0.4131], ["C", 0.6667, 0.3333, 0.4131], ["C", 0.8333, 0.6667, 0.4131], ["C", 0.8333, 0.1667, 0.4131], ["Si", 1.0, 0.5, 0.3724], ["Si", 0.1667, 0.8333, 0.3724], ["Si", 0.0, 0.0, 0.3724], ["Si", 0.1667, 0.3333, 0.3724], ["Si", 0.3333, 0.6667, 0.3724], ["Si", 0.3333, 0.1667, 0.3724], ["Si", 0.5, 0.5, 0.3724], ["Si", 0.6667, 0.8333, 0.3724], ["Si", 0.5, 1.0, 0.3724], ["Si", 0.6667, 0.3333, 0.3724], ["Si", 0.8333, 0.6667, 0.3724], ["Si", 0.8333, 0.1667, 0.3724], ["C", 0.1667, 0.6667, 0.3589], ["C", 0.3333, 0.0, 0.3589], ["C", 0.1667, 0.1667, 0.3589], ["C", 0.3333, 0.5, 0.3589], ["C", 0.5, 0.8333, 0.3589], ["C", 0.5, 0.3333, 0.3589], ["C", 0.6667, 0.6667, 0.3589], ["C", 0.8333, 0.0, 0.3589], ["C", 0.6667, 0.1667, 0.3589], ["C", 0.8333, 0.5, 0.3589], ["C", 0.0, 0.8333, 0.3589], ["C", 0.0, 0.3333, 0.3589], ["H", 0.1667, 0.6667, 0.3359], ["H", 0.3333, 0.0, 0.3359], ["H", 0.1667, 0.1667, 0.3359], ["H", 0.3333, 0.5, 0.3359], ["H", 0.5, 0.8333, 0.3359], ["H", 0.5, 0.3333, 0.3359], ["H", 0.6667, 0.6667, 0.3359], ["H", 0.8333, 0.0, 0.3359], ["H", 0.6667, 0.1667, 0.3359], ["H", 0.8333, 0.5, 0.3359], ["H", 0.0, 0.8333, 0.3359], ["H", 0.0, 0.3333, 0.3359], ["Si", 0.0015, 0.4987, 0.9998], ["Si", 0.1642, 0.8298, 0.0003], ["Si", 0.9976, 0.9986, 0.9994], ["Si", 0.1652, 0.3316, 0.0002], ["Si", 0.3315, 0.6634, 0.0002], ["Si", 0.333, 0.165, 0.0005], ["Si", 0.5027, 0.501, 0.9999], ["Si", 0.6649, 0.8323, 0.9997], ["Si", 0.4996, 0.0006, 0.0004], ["Si", 0.6665, 0.3326, 0.0003], ["Si", 0.8338, 0.6651, 0.9999], ["Si", 0.8352, 0.1631, 0.9987], ["C", 0.1667, 0.6651, 0.0137], ["C", 0.3312, 0.9976, 0.0134], ["C", 0.166, 0.165, 0.0128], ["C", 0.334, 0.4978, 0.0132], ["C", 0.498, 0.8325, 0.0131], ["C", 0.4998, 0.333, 0.0135], ["C", 0.6683, 0.6669, 0.0134], ["C", 0.8319, 0.9976, 0.0134], ["C", 0.6691, 0.1666, 0.0127], ["C", 0.834, 0.4986, 0.0131], ["C", 0.9989, 0.8328, 0.013], ["C", 0.9988, 0.3315, 0.0133], ["Si", 0.1668, 0.6664, 0.0541], ["Si", 0.3326, 0.9992, 0.054], ["Si", 0.1664, 0.1663, 0.0538], ["Si", 0.3335, 0.4994, 0.0539], ["Si", 0.4994, 0.8332, 0.0538], ["Si", 0.4999, 0.3335, 0.054], ["Si", 0.6673, 0.6669, 0.0539], ["Si", 0.8329, 0.9994, 0.0538], ["Si", 0.6678, 0.1668, 0.0537], ["Si", 0.8334, 0.4995, 0.0539], ["Si", 0.9994, 0.8333, 0.0538], ["Si", 0.9993, 0.3329, 0.0538], ["C", 0.1667, 0.5, 0.0675], ["C", 0.3333, 0.8333, 0.0675], ["C", 0.1667, 1.0, 0.0675], ["C", 0.3333, 0.3333, 0.0675], ["C", 0.5, 0.6667, 0.0675], ["C", 0.5, 0.1667, 0.0675], ["C", 0.6667, 0.5, 0.0675], ["C", 0.8333, 0.8333, 0.0675], ["C", 0.6667, 1.0, 0.0675], ["C", 0.8333, 0.3333, 0.0675], ["C", 0.0, 0.6667, 0.0675], ["C", 0.0, 0.1667, 0.0675], ["Si", 0.1667, 0.5, 0.1082], ["Si", 0.3333, 0.8333, 0.1082], ["Si", 0.1667, 1.0, 0.1082], ["Si", 0.3333, 0.3333, 0.1082], ["Si", 0.5, 0.6667, 0.1082], ["Si", 0.5, 0.1667, 0.1082], ["Si", 0.6667, 0.5, 0.1082], ["Si", 0.8333, 0.8333, 0.1082], ["Si", 0.6667, 1.0, 0.1082], ["Si", 0.8333, 0.3333, 0.1082], ["Si", 0.0, 0.6667, 0.1082], ["Si", 0.0, 0.1667, 0.1082], ["C", 0.1667, 0.6667, 0.1218], ["C", 0.3333, 0.0, 0.1218], ["C", 0.1667, 0.1667, 0.1218], ["C", 0.3333, 0.5, 0.1218], ["C", 0.5, 0.8333, 0.1218], ["C", 0.5, 0.3333, 0.1218], ["C", 0.6667, 0.6667, 0.1218], ["C", 0.8333, 0.0, 0.1218], ["C", 0.6667, 0.1667, 0.1218], ["C", 0.8333, 0.5, 0.1218], ["C", 0.0, 0.8333, 0.1218], ["C", 0.0, 0.3333, 0.1218], ["Si", 0.1667, 0.6667, 0.1623], ["Si", 0.3333, 0.0, 0.1623], ["Si", 0.1667, 0.1667, 0.1623], ["Si", 0.3333, 0.5, 0.1623], ["Si", 0.5, 0.8333, 0.1623], ["Si", 0.5, 0.3333, 0.1623], ["Si", 0.6667, 0.6667, 0.1623], ["Si", 0.8333, 0.0, 0.1623], ["Si", 0.6667, 0.1667, 0.1623], ["Si", 0.8333, 0.5, 0.1623], ["Si", 0.0, 0.8333, 0.1623], ["Si", 0.0, 0.3333, 0.1623], ["C", 1.0, 0.5, 0.1757], ["C", 0.1667, 0.8333, 0.1757], ["C", 0.0, 0.0, 0.1757], ["C", 0.1667, 0.3333, 0.1757], ["C", 0.3333, 0.6667, 0.1757], ["C", 0.3333, 0.1667, 0.1757], ["C", 0.5, 0.5, 0.1757], ["C", 0.6667, 0.8333, 0.1757], ["C", 0.5, 1.0, 0.1757], ["C", 0.6667, 0.3333, 0.1757], ["C", 0.8333, 0.6667, 0.1757], ["C", 0.8333, 0.1667, 0.1757], ["Si", 1.0, 0.5, 0.2164], ["Si", 0.1667, 0.8333, 0.2164], ["Si", 0.0, 0.0, 0.2164], ["Si", 0.1667, 0.3333, 0.2164], ["Si", 0.3333, 0.6667, 0.2164], ["Si", 0.3333, 0.1667, 0.2164], ["Si", 0.5, 0.5, 0.2164], ["Si", 0.6667, 0.8333, 0.2164], ["Si", 0.5, 1.0, 0.2164], ["Si", 0.6667, 0.3333, 0.2164], ["Si", 0.8333, 0.6667, 0.2164], ["Si", 0.8333, 0.1667, 0.2164], ["C", 0.1667, 0.6667, 0.23], ["C", 0.3333, 0.0, 0.23], ["C", 0.1667, 0.1667, 0.23], ["C", 0.3333, 0.5, 0.23], ["C", 0.5, 0.8333, 0.23], ["C", 0.5, 0.3333, 0.23], ["C", 0.6667, 0.6667, 0.23], ["C", 0.8333, 0.0, 0.23], ["C", 0.6667, 0.1667, 0.23], ["C", 0.8333, 0.5, 0.23], ["C", 0.0, 0.8333, 0.23], ["C", 0.0, 0.3333, 0.23], ["H", 0.1667, 0.6667, 0.2529], ["H", 0.3333, 0.0, 0.2529], ["H", 0.1667, 0.1667, 0.2529], ["H", 0.3333, 0.5, 0.2529], ["H", 0.5, 0.8333, 0.2529], ["H", 0.5, 0.3333, 0.2529], ["H", 0.6667, 0.6667, 0.2529], ["H", 0.8333, 0.0, 0.2529], ["H", 0.6667, 0.1667, 0.2529], ["H", 0.8333, 0.5, 0.2529], ["H", 0.0, 0.8333, 0.2529], ["H", 0.0, 0.3333, 0.2529], ["O", 0.9914, 0.0044, 0.9641], ["O", 0.3928, 0.8162, 0.7428], ["Nb", 0.4407, 0.1202, 0.8269], ["O", 0.9013, 0.7948, 0.7217], ["O", 0.8541, 0.0541, 0.7275], ["O", 0.0113, 0.3026, 0.917], ["O", 0.5015, 0.0226, 0.9655], ["O", 0.137, 0.6241, 0.9174], ["Nb", 0.4914, 0.1626, 0.9408], ["O", 0.72, 0.5642, 0.6812], ["O", 0.335, 0.6925, 0.6245], ["O", 0.9107, 0.0981, 0.8349], ["O", 0.7286, 0.4912, 0.7387], ["O", 0.601, 0.9854, 0.6762], ["O", 0.1401, 0.141, 0.9162], ["O", 0.5874, 0.8015, 0.7841], ["O", 0.41, 0.2302, 0.7596], ["O", 0.8512, 0.9897, 0.9042], ["O", 0.5234, 0.686, 0.6701], ["O", 0.0134, 0.405, 0.8231], ["O", 0.3284, 0.6465, 0.9648], ["O", 0.5297, 0.3098, 0.8161], ["O", 0.6532, 0.3327, 0.9647], ["Nb", 0.5191, 0.9849, 0.8916], ["Hf", 0.4427, 0.9968, 0.704], ["O", 0.2694, 0.9624, 0.7303], ["O", 0.2854, 0.1337, 0.8546], ["O", 0.0643, 0.32, 0.77], ["O", 0.8394, 0.5338, 0.918], ["O", 0.1469, 0.5172, 0.6707], ["Nb", 0.9639, 0.1323, 0.7615], ["O", 0.0409, 0.6263, 0.7309], ["O", 0.4671, 0.0212, 0.7945], ["Hf", 0.5015, 0.6849, 0.9373], ["O", 0.6797, 0.1984, 0.8355], ["O", 0.3182, 0.1685, 0.6241], ["O", 0.7664, 0.3465, 0.7857], ["O", 0.8313, 0.1849, 0.6247], ["O", 0.0083, 0.9988, 0.6226], ["Hf", 0.611, 0.3892, 0.7749], ["O", 0.1544, 0.8107, 0.624], ["O", 0.3226, 0.51, 0.9182], ["O", 0.0395, 0.0484, 0.7887], ["O", 0.6643, 0.9861, 0.8668], ["O", 0.6411, 0.6421, 0.9153], ["Nb", 0.23, 0.0602, 0.7605], ["O", 0.1374, 0.8533, 0.7752], ["Nb", 0.2217, 0.4885, 0.8078], ["O", 0.8136, 0.8511, 0.6706], ["O", 0.3272, 0.816, 0.6736], ["O", 0.3696, 0.6199, 0.8315], ["O", 0.6471, 0.824, 0.6237], ["O", 0.656, 0.323, 0.6237], ["Hf", 0.9512, 0.9854, 0.6991], ["O", 0.8375, 0.6529, 0.9643], ["O", 0.6329, 0.139, 0.9145], ["O", 0.0176, 0.5044, 0.6244], ["O", 0.5328, 0.5261, 0.6255], ["Nb", 0.8308, 0.2573, 0.8116], ["O", 0.1533, 0.3303, 0.965], ["O", 0.0029, 0.6719, 0.6772], ["O", 0.694, 0.7734, 0.8403], ["O", 0.137, 0.0138, 0.6772], ["O", 0.7849, 0.0954, 0.783], ["Nb", 0.1427, 0.6765, 0.6545], ["O", 0.1472, 0.8133, 0.9652], ["Nb", 0.812, 0.9467, 0.8615], ["O", 0.1492, 0.3059, 0.6248], ["O", 0.5202, 0.0004, 0.6242], ["Nb", 0.1939, 0.7428, 0.7547], ["Hf", 0.6471, 0.1862, 0.6531], ["O", 0.3595, 0.0276, 0.9111], ["Nb", 0.5518, 0.6594, 0.8089], ["O", 0.4733, 0.8184, 0.9106], ["Hf", 0.9958, 0.3312, 0.6538], ["Nb", 0.4995, 0.8225, 0.6515], ["Nb", 0.123, 0.1106, 0.8287], ["Nb", 0.1544, 0.4688, 0.9356], ["O", 0.1087, 0.1, 0.7364], ["O", 0.827, 0.3071, 0.6745], ["O", 0.5206, 0.5168, 0.9644], ["Nb", 0.9622, 0.1162, 0.9344], ["O", 0.6485, 0.8235, 0.9649], ["O", 0.4185, 0.9893, 0.8574], ["O", 0.0308, 0.1765, 0.6729], ["O", 0.1938, 0.3027, 0.827], ["O", 0.0148, 0.508, 0.9645], ["Hf", 0.5686, 0.9705, 0.7663], ["Nb", 0.6893, 0.667, 0.6524], ["O", 0.6525, 0.5757, 0.7931], ["O", 0.8247, 0.6803, 0.6238], ["Nb", 0.8645, 0.6156, 0.7123], ["O", 0.0178, 0.9683, 0.8604], ["O", 0.3749, 0.4962, 0.7868], ["Nb", 0.0198, 0.6834, 0.9358], ["O", 0.049, 0.8267, 0.9096], ["O", 0.5298, 0.333, 0.9179], ["O", 0.2622, 0.078, 0.8048], ["O", 0.8474, 0.1513, 0.9635], ["Hf", 0.18, 0.0205, 0.8929], ["O", 0.1928, 0.6219, 0.7841], ["Nb", 0.6691, 0.5076, 0.9347], ["O", 0.4892, 0.1587, 0.6795], ["O", 0.5918, 0.0923, 0.7338], ["O", 0.3488, 0.165, 0.9651], ["Nb", 0.1526, 0.127, 0.6466]]}, "definitions": "The barrier for holes is the channel's valence edge less the insulator's, and that for electrons is the insulator's conduction edge less the channel's. By our own rule, the glass's valence edge passes over one filled level for every 20 anions, which in oxides usually puts it 0.2 to 0.7 eV under the highest, and with nitrogen can put it further. Its conduction edge passes over up to as many empty levels that are spread over fewer than ten atoms.", "run_times": ["r²SCAN and HSE06 on the channel's crystal (8 atoms): 8 s on 16 vCPUs (Intel Xeon).", "melt, quench and vibrations of the glass with PET-MAD, 6 runs (97 atoms): 1,146 to 1,656 s each on 4 vCPUs (Intel Xeon).", "r²SCAN relaxation of the glass in the DFT code, 6 runs (97 atoms): 334 to 784 s each on 16 vCPUs (AMD EPYC).", "levels of the glass in the DFT code, once with HSE06 and twice with dielectric-dependent PBE0, 6 runs (97 atoms): 303 to 665 s each on 16 vCPUs (AMD EPYC, Intel Xeon).", "melt and quench of the insulator on the channel with PET-MAD, 10 runs (274 atoms): 1,263 to 2,039 s each on 16 vCPUs (AMD EPYC).", "r²SCAN relaxation of the stack in the DFT code, 10 runs (370 atoms): 253 to 561 s each on 16 vCPUs (AMD EPYC, Intel Xeon)."]}